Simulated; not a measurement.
{"formula": "WTeCl9", "space_group": "P-1", "property": "electric field gradients and quadrupole couplings", "method": {"name": "r²SCAN+U+rVV10 (U = 3 eV on W)", "program": "dft", "known_error": "In our tests on 74 crystals, none a known magnet or with a U, 83 quadrupole couplings lay typically 10% from the measured ones, but small ones can be far off, and in four salts with nearly degenerate d orbitals Fe's Mössbauer splittings were mostly 1.6 to 3 times too large."}, "notes": ["The gradients are for atoms at rest. Vzz is the tensor's principal value of largest size. A coupling is the size of eQVzz/h, for the isotope's tabulated quadrupole moment Q (Stone, IAEA, INDC(NDS)-0833, 2021). A site's number counts its element's sites in the structure's order.", "Spin–orbit coupling is left out, which can move the gradients at and beside W and Te. In our tests it moved some heavy elements' by next to nothing, and Bi's in Bi₂Se₃ by over half.", "We haven't compared a gradient at W with measurement, so the known error doesn't cover it.", "The gradients are those of the magnetic state, whose order, uneven filling of the orbitals or slight distortion can give a site a gradient or an asymmetry that the structure's symmetry forbids. Where it makes a site's atoms differ, the largest is given. An NQR line leaves out the hyperfine field of that order, which would split it.", "The remaining notes are on the crystal's structure and ground state.", "The magnetic orders were compared without spin–orbit coupling, which is strong on W, and can change which is lowest.", "r²SCAN+U+rVV10 can choose the wrong magnetic order, or give one to a crystal that really has none.", "A U can give moments to a compound with one d electron that really has none, as it does the metal SrVO₃, and VO₂, whose ions really pair."], "caution": "Some of these results are doubtful; see the notes after them.", "structure": {"cell": {"a": 6.3, "b": 9.165, "c": 11.06, "alpha": 73.57, "beta": 74.67, "gamma": 88.82}, "sites": [["W", "2i", 0.073, 0.2573, 0.2964], ["Te", "2i", 0.3738, 0.3273, 0.8327], ["Cl", "2i", 0.0001, 0.3037, 0.0882], ["Cl", "2i", 0.067, 0.4947, 0.6947], ["Cl", "2i", 0.1688, 0.2472, 0.4818], ["Cl", "2i", 0.1888, 0.1084, 0.8329], ["Cl", "2i", 0.2278, 0.0315, 0.2848], ["Cl", "2i", 0.2718, 0.8549, 0.6113], ["Cl", "2i", 0.3774, 0.8072, 0.0622], ["Cl", "2i", 0.3993, 0.6379, 0.3765], ["Cl", "2i", 0.4262, 0.3893, 0.1697]], "relaxed_in": "r²SCAN+U+rVV10 (U = 3 eV on W)", "starting_structure": "a calculated one from the Materials Project"}, "values": {"sites": {"W": {"Vzz_1e21_V_per_m2": 22.1, "asymmetry": 0.95}, "Te": {"Vzz_1e21_V_per_m2": -27.5, "asymmetry": 0.05}, "Cl1": {"Vzz_1e21_V_per_m2": 12.4, "asymmetry": 0.31, "Vzz_axis": "towards a neighbouring W", "isotope": "35Cl", "quadrupole_coupling_size_MHz": 24.6, "highest_NQR_line_MHz": 12.5}, "Cl2": {"Vzz_1e21_V_per_m2": 13.7, "asymmetry": 0.62, "Vzz_axis": "at 15° to its shortest bond (to W)", "isotope": "35Cl", "quadrupole_coupling_size_MHz": 27.1, "highest_NQR_line_MHz": 14.4}, "Cl3": {"Vzz_1e21_V_per_m2": 11.0, "asymmetry": 0.49, "Vzz_axis": "towards a neighbouring W", "isotope": "35Cl", "quadrupole_coupling_size_MHz": 21.8, "highest_NQR_line_MHz": 11.3}, "Cl4": {"Vzz_1e21_V_per_m2": 27.6, "asymmetry": 0.04, "Vzz_axis": "towards a neighbouring Te", "isotope": "35Cl", "quadrupole_coupling_size_MHz": 54.6, "highest_NQR_line_MHz": 27.3}, "Cl5": {"Vzz_1e21_V_per_m2": 13.2, "asymmetry": 0.67, "Vzz_axis": "towards a neighbouring W", "isotope": "35Cl", "quadrupole_coupling_size_MHz": 26.0, "highest_NQR_line_MHz": 13.9}, "Cl6": {"Vzz_1e21_V_per_m2": 11.9, "asymmetry": 0.55, "Vzz_axis": "towards a neighbouring W", "isotope": "35Cl", "quadrupole_coupling_size_MHz": 23.5, "highest_NQR_line_MHz": 12.3}, "Cl7": {"Vzz_1e21_V_per_m2": 27.9, "asymmetry": 0.05, "Vzz_axis": "towards a neighbouring Te", "isotope": "35Cl", "quadrupole_coupling_size_MHz": 55.0, "highest_NQR_line_MHz": 27.5}, "Cl8": {"Vzz_1e21_V_per_m2": 30.0, "asymmetry": 0.01, "Vzz_axis": "towards a neighbouring Te", "isotope": "35Cl", "quadrupole_coupling_size_MHz": 59.2, "highest_NQR_line_MHz": 29.6}, "Cl9": {"Vzz_1e21_V_per_m2": 13.9, "asymmetry": 0.34, "Vzz_axis": "at 13° to its shortest bond (to W)", "isotope": "35Cl", "quadrupole_coupling_size_MHz": 27.5, "highest_NQR_line_MHz": 14.0}}}, "ground_state": {"method": "r²SCAN+U+rVV10", "program": "dft", "energy_above_hull_meV_per_atom": 6, "magnetic_order": "ferromagnetic", "kind_of_order_is_decided_in_this_method": false}, "notes_on_the_results": {"notes": ["By Löwdin's projections, Cl4's p orbital along the axis of Vzz holds 1.44 electrons, and the two across it 1.93 each on average; Cl7's p orbital along the axis of Vzz holds 1.43 electrons, and the two across it 1.92 each on average; Cl8's p orbital along the axis of Vzz holds 1.40 electrons, and the two across it 1.93 each on average. These counts move charge from anions to cations, so they compare only between sites with like neighbours, and to about 0.03 electron. In our tests such counts followed large changes of a gradient, but not always those of about 10%.", "Where the asymmetry is near 1, Vzz's sign and axis say little.", "The remaining notes are on the crystal's structure and ground state.", "The magnetic order is undecided, since the lowest states are too close to rank with confidence.", "The gap depends on the order: in r²SCAN+U+rVV10 and on the same k-points, another state, with opposed spins and no net moment, has a gap that is 0.17 eV wider.", "The electrons with a U may settle in several states, and this is the lowest that a search found in this cell.", "The gap in r²SCAN+U+rVV10 may be too narrow, but a U on Mo or W can also open a gap in a crystal that is really a metal."]}, "run_times": {"this_property": ["r²SCAN+U+rVV10 single point with electric field gradients (22 atoms, 72 k-points, spin-polarised): 39 s on 16 vCPUs (AMD EPYC).", "r²SCAN+U+rVV10 single point (22 atoms, 72 k-points, spin-polarised): 98 s on 16 vCPUs (Intel Xeon).", "Together these used 37 vCPU-minutes."]}}